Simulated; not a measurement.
{"formula": "CuCrGeS4", "space_group": "Imma", "property": "electric field gradients and quadrupole couplings", "method": {"name": "r²SCAN", "program": "dft", "known_error": "In our tests on 74 crystals, none a known magnet or with a U, 83 quadrupole couplings lay typically 10% from the measured ones, but small ones can be far off, and in four salts with nearly degenerate d orbitals Fe's Mössbauer splittings were mostly 1.6 to 3 times too large."}, "notes": ["The gradients are for atoms at rest. Vzz is the tensor's principal value of largest size. A coupling is the size of eQVzz/h, for the isotope's tabulated quadrupole moment Q (Stone, IAEA, INDC(NDS)-0833, 2021). A site's number counts its element's sites in the structure's order.", "The gradients are those of the magnetic state, whose order, uneven filling of the orbitals or slight distortion can give a site a gradient or an asymmetry that the structure's symmetry forbids. Where it makes a site's atoms differ, the largest is given. An NQR line leaves out the hyperfine field of that order, which would split it.", "The remaining notes are on the crystal's structure and ground state.", "r²SCAN can choose the wrong magnetic order, or give one to a crystal that really has none."], "caution": "The crystal's structure or ground state is in some doubt; see the notes after the results.", "structure": {"cell": {"a": 7.017, "b": 7.063, "c": 9.866}, "sites": [["Cu", "4e", 0, 0.25, 0.6314], ["Cr", "4c", 0.25, 0.25, 0.25], ["Ge", "4a", 0, 0, 0], ["S", "8h", 0, 0.0179, 0.2426], ["S", "8i", 0.2396, 0.25, 0.0072]], "relaxed_in": "r²SCAN", "starting_structure": "a calculated one from the Alexandria database"}, "values": {"sites": {"Cu": {"Vzz_1e21_V_per_m2": -1.0, "asymmetry": 0.8, "Vzz_axis": "along a", "isotope": "63Cu", "quadrupole_coupling_size_MHz": 5.31, "highest_NQR_line_MHz": 2.92}, "Cr": {"Vzz_1e21_V_per_m2": -0.68, "asymmetry": 0.26, "isotope": "53Cr", "quadrupole_coupling_size_MHz": 2.46, "highest_NQR_line_MHz": 1.24}, "Ge": {"Vzz_1e21_V_per_m2": -2.18, "asymmetry": 0.3, "isotope": "73Ge", "quadrupole_coupling_size_MHz": 10.3, "highest_NQR_line_MHz": 1.71}, "S1": {"Vzz_1e21_V_per_m2": 6.33, "asymmetry": 0.26, "isotope": "33S", "quadrupole_coupling_size_MHz": 10.6, "highest_NQR_line_MHz": 5.37}, "S2": {"Vzz_1e21_V_per_m2": -4.78, "asymmetry": 0.74, "isotope": "33S", "quadrupole_coupling_size_MHz": 8.02, "highest_NQR_line_MHz": 4.36}}}, "ground_state": {"method": "r²SCAN", "program": "dft", "energy_above_hull_meV_per_atom": 0, "magnetic_order": "antiferromagnetic"}, "notes_on_the_results": {"notes": ["By Löwdin's projections, Cu's d orbitals hold 9.74 electrons, and dxy + dx²−y² − (dxz + dyz)/2 − dz² is −0.03, with z along the axis of Vzz. These counts move charge from anions to cations, so they compare only between sites with like neighbours, and to about 0.03 electron. A positive imbalance makes Vzz more positive, but uneven p orbitals, which aren't counted, often outweigh it.", "The remaining notes are on the crystal's structure and ground state.", "Without a U, the gap in r²SCAN of a compound with moments on an open d shell can be several times too narrow."]}, "run_times": {"this_property": ["r²SCAN single point with electric field gradients (28 atoms, 90 k-points, spin-polarised): 28 s on 16 vCPUs (AMD EPYC).", "r²SCAN single point (28 atoms, 90 k-points, spin-polarised): 48 s on 16 vCPUs (AMD EPYC).", "Together these used 20 vCPU-minutes."]}}